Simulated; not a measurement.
{"formula": "Sr2FeRh2", "space_group": "C2/c", "property": "plasma frequency and Fermi velocity", "method": {"name": "r²SCAN", "program": "The DFT code and BoltzTraP2 26.3.1", "known_error": "In our tests on 28 metals, its plasma frequencies missed the measured ones by 13% in the median and were mostly too high, most of all in the magnets Fe and FeSn, at 1.7 and 2.6 times the measured."}, "notes": ["BoltzTraP2 interpolated the bands from 626 irreducible k-points. The sums over the Fermi surface are at 300 K, without spin–orbit coupling, averaged over magnetic domains. The plasma frequency is Drude's, unscreened. All electrons are taken to have one mean free path λ, which isn't calculated. Correlations that make electrons heavier are left out.", "These are the figures of the magnetic order that is given, and can change much with that order.", "The remaining notes are on the crystal's structure and ground state.", "r²SCAN puts the magnetic metals Cr, Fe and Co too low in energy beside many of their compounds, so one that has been made can seem unstable, most of all where that element is among its competing phases.", "r²SCAN can give a metal moments that are too large, or that the real one lacks, and can choose the wrong order."], "caution": "The crystal's structure or ground state is in some doubt; see the notes after the results.", "values": {"plasma_frequency_eV": 2.32, "rms_fermi_velocity_1e5_m_per_s": 3.24, "resistivity_times_mean_free_path_1e-16_ohm_m2": 31.8, "lowest_plasma_frequency_eV": 1.35, "highest_plasma_frequency_eV": 2.73, "resistivity_times_mean_free_path_along_best_axis_1e-16_ohm_m2": 23.7, "resistivity_times_mean_free_path_along_worst_axis_1e-16_ohm_m2": 80.9}, "structure": {"cell": {"a": 10.143, "b": 6.059, "c": 7.604, "beta": 101.57}, "sites": [["Sr", "8f", 0.1498, 0.1254, 0.1451], ["Fe", "4e", 0, 0.5737, 0.25], ["Rh", "8f", 0.1272, 0.3627, 0.5053]], "relaxed_in": "r²SCAN", "starting_structure": "a calculated one from the Alexandria database"}, "ground_state": {"method": "r²SCAN", "program": "dft", "energy_above_hull_meV_per_atom": 57, "magnetic_order": "antiferromagnetic"}, "notes_on_the_results": {"notes": ["The plasma frequency is 2.73 eV at 2° from a, 2.62 along b and 1.35 at 2° from the normal to the ab plane, with a root mean square of 2.32. On their own k-mesh, these sums have 0.45 states per eV and atom at the Fermi level.", "The resistivity times λ is 23.7 × 10⁻¹⁶ Ω m² at 3° from a, 25.1 along b and 80.9 at 3° from the normal to the ab plane, with a harmonic mean of 31.8.", "The remaining notes are on the crystal's structure and ground state.", "In its magnetic order, a distortion strains the crystal by up to 0.5% and shifts atoms by up to 0.03 Å, which is averaged out in the structure that is given."]}, "run_times": {"this_property": ["r²SCAN single point with band energies, 6 runs (20 atoms, 240 k-points, spin-polarised): from 1.7 min (bands at 98 k-points) to 4.3 min (bands at 320 k-points) on 16 vCPUs (AMD EPYC), summing to 19 min.", "BoltzTraP2, band interpolation and Boltzmann transport, 3 runs (20 atoms, 20 bands): from 4 s (98 irreducible k-points) to 5 s (626 irreducible k-points) on 4 vCPUs (AMD EPYC), summing to 14 s.", "Together these used 5.2 vCPU-hours."]}}